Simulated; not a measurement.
{"formula": "SiTe", "space_group": "Cm", "property": "second-order optical susceptibility", "method": {"name": "r²SCAN perturbation theory to third order, for the electrons at low frequency with the ions held, on the structure from r²SCAN+rVV10", "program": "The DFT code, with our own scripts for the figures over directions", "known_error": "In our tests on CdTe, ZnGeP₂, GaAs and ZnO, whose gaps in r²SCAN are under 1.5 eV, the largest entries were 1.2, 1.2, 1.35 and 3.2 times those measured with infrared light (ZnO's by Zu et al., arXiv:2304.14532), and a smaller entry was far rougher."}, "notes": ["The response has local fields but no excitons, and keeps r²SCAN's own gap, which is about 0.8 eV on its k-mesh, though a mesh can miss the band edges.", "d is half of χ⁽²⁾, in Voigt's notation with x along a, y along b and z normal to both. Symmetry, and Kleinman's at low frequency, gives the entries that aren't listed, and all change sign in the inverted crystal.", "A powder's d is Kurtz and Perry's root mean square over orientations, which ignores phase matching. The largest d is a size, without its sign.", "The values leave out spin–orbit coupling.", "The remaining notes are on the crystal's structure and ground state.", "Without spin–orbit coupling, a narrow gap in r²SCAN+rVV10 of a compound of Sb, Te, Hg or Tl can be too wide as well as too narrow."], "caution": "The crystal's structure or ground state is in some doubt; see the notes after the results.", "values": {"powder_d_pm_per_V": 677, "largest_d_with_pump_and_harmonic_polarised_alike_pm_per_V": 1557, "light_polarised_for_that_d": "at θ = 37° from z and φ = 180° from x", "d_pm_per_V": {"d33": -794, "d13": 613, "d11": 465, "d31": -398, "d12": 43.4, "d32": -1.0}, "refractive_indices_for_light_polarised": {"along b": 2.733, "at θ = 42° from z and φ = 0° from x": 3.321, "at θ = 48° from z and φ = 180° from x": 3.525}, "miller_ratio_pm_per_V": 0.839}, "structure": {"cell": {"a": 4.872, "b": 13.994, "c": 4.088, "beta": 118.09}, "sites": [["Si", "2a", 0, 0, 0], ["Si", "2a", 0.2804, 0, 0.6528], ["Te", "4b", 0.1362, 0.3577, 0.7643]], "relaxed_in": "r²SCAN+rVV10", "starting_structure": "a calculated one from the Alexandria database"}, "ground_state": {"method": "r²SCAN+rVV10", "program": "dft", "energy_above_hull_meV_per_atom": 113, "magnetic_order": "none"}, "notes_on_the_results": {"notes": ["Miller's ratio is the powder's d over the cube of the mean linear susceptibility. The run bounds its own numerical error at 0.51 pm/V in an entry of d.", "The remaining notes are on the crystal's structure and ground state.", "Another structure of this formula, one from Alexandria in space group Cmc2_1, lies 55 meV per atom below the crystal."]}, "run_times": {"this_property": ["r²SCAN DFPT Raman tensors and χ⁽²⁾ with their ground state (4 atoms, 150 k-points, 4,050-point k-mesh for the density and further k-points of its own for the field's response): 11 min on 16 vCPUs (Intel Xeon)."]}}